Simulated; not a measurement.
{"formula": "CdCrF6", "space_group": "R-3", "property": "phonon spectrum", "method": {"name": "harmonic phonons by finite displacements in r²SCAN+U", "program": "The DFT code for the forces and phonopy 4.13 for the interpolation, with our own scripts for the force constants and sums", "known_error": "In our tests of r²SCAN on magnetic insulators, mostly with a U, the highest optical frequency at Γ, without any longitudinal shift, was typically 1% from the measured one and at worst 35% (17 crystals), and the entropy, which lacks the spins' part, up to 22% too low (4)."}, "notes": ["The force constants are from frozen waves at 4 distinct wavevectors, on a superlattice that is at least 10 Å across.", "The LO–TO splitting is from Born charges and ε∞ found by perturbation theory with PBEsol+U, on the crystal as relaxed in PBEsol+U, with a U of 2.8 eV on Cr, so the longitudinal modes and the highest frequency are less sure than the rest.", "The optical frequencies at Γ are without the shift of the longitudinal modes.", "The sums over the modes are given whether or not the crystal survives to each temperature, and leave out anharmonicity, thermal expansion and the spins' part.", "An instability between the calculated wavevectors could be missed, as could a weak one to a uniform strain.", "The Debye temperature is that of a Debye spectrum with the same mean frequency, and can lie far from the usual one, which rests on the sound waves.", "The dispersion's lines are in the reciprocal axes of the conventional cell, and run from Γ up to the wave that doubles the primitive cell. A point with * is interpolated, which is least sure for the lowest branches, and can make a real mode imaginary. At ζ = 0 the longitudinal modes have their shift for that direction.", "Wavevectors q are in the reciprocal axes of the conventional cell.", "The remaining notes are on the crystal's structure and ground state.", "In our tests on five chlorides and bromides, the gap in r²SCAN with a U was up to 1.5 eV too narrow. We have tested no fluoride, whose gap may be several eV too narrow.", "r²SCAN+U can choose the wrong magnetic order, or give one to a crystal that really has none."], "caution": "The crystal's structure or ground state is in some doubt; see the notes after the results.", "structure": {"cell": {"a": 5.117, "c": 14.096}, "sites": [["Cd", "3a", 0, 0, 0], ["Cr", "3b", 0, 0, 0.5], ["F", "18f", -0.0015, 0.2898, 0.4247]], "relaxed_in": "r²SCAN+U (U = 1 eV on Cr)", "starting_structure": "a measured one from the Crystallography Open Database"}, "values": {"has_imaginary_modes": false, "highest_frequency_cm-1": 707, "optical_frequencies_at_gamma_cm-1": [116, 116, 125, 125, 134, 197, 197, 199, 270, 291, 302, 302, 325, 360, 360, 379, 379, 572, 572, 577, 630], "highest_longitudinal_frequency_at_gamma_cm-1": 699, "frequencies_at_zone_boundary_cm-1": {"q = (0, 1/2, 1)": [40, 44, 58, 98, 114, 136, 145, 153, 162, 208, 214, 268, 273, 298, 301, 324, 360, 363, 377, 512, 584, 592, 617, 623], "q = (1/2, 0, 1/2)": [54, 55, 68, 96, 110, 132, 148, 155, 185, 206, 219, 261, 277, 304, 312, 326, 342, 363, 398, 433, 558, 570, 625, 686], "q = (0, 0, 3/2)": [61, 61, 82, 94, 94, 138, 148, 148, 191, 191, 219, 277, 300, 308, 308, 324, 340, 340, 399, 399, 561, 561, 624, 707]}, "dispersion_cm-1": {"(ζ, 0, 0)": {"ζ = 0": [0, 0, 0, 116, 116, 125, 134, 153, 197, 199, 205, 270, 291, 302, 302, 325, 360, 367, 379, 379, 572, 577, 630, 690], "ζ = 3/8*": [39, 60, 67, 92, 106, 137, 147, 149, 193, 196, 215, 265, 279, 302, 310, 320, 355, 357, 403, 420, 565, 579, 625, 679], "ζ = 3/4*": [35, 61, 65, 97, 118, 124, 144, 150, 188, 203, 212, 271, 283, 304, 315, 321, 342, 358, 404, 417, 565, 591, 623, 672], "ζ = 9/8*": [43, 59, 73, 99, 106, 133, 139, 147, 189, 201, 215, 277, 290, 304, 309, 322, 344, 352, 386, 416, 568, 572, 624, 692], "ζ = 3/2": [40, 44, 58, 98, 114, 136, 145, 153, 162, 208, 214, 268, 273, 298, 301, 324, 360, 363, 377, 512, 584, 592, 617, 623]}, "(ζ, ζ, 0)": {"ζ = 0": [0, 0, 0, 116, 116, 125, 134, 153, 197, 199, 205, 270, 291, 302, 302, 325, 360, 367, 379, 379, 572, 577, 630, 690], "ζ = 1/6*": [26, 53, 65, 91, 108, 134, 146, 154, 189, 196, 217, 266, 282, 299, 309, 324, 350, 361, 399, 406, 564, 584, 626, 681], "ζ = 1/4*": [40, 56, 60, 106, 110, 130, 138, 154, 197, 199, 212, 264, 276, 304, 315, 320, 344, 358, 407, 430, 560, 595, 624, 667], "ζ = 1/3*": [44, 50, 56, 112, 116, 122, 142, 147, 196, 205, 206, 264, 273, 307, 312, 320, 348, 354, 401, 461, 567, 605, 622, 644], "ζ = 1/2": [40, 44, 58, 98, 114, 136, 145, 153, 162, 208, 214, 268, 273, 298, 301, 324, 360, 363, 377, 512, 584, 592, 617, 623]}, "(0, 0, ζ)": {"ζ = 0": [0, 0, 0, 116, 116, 125, 125, 168, 197, 197, 199, 287, 291, 302, 302, 327, 360, 360, 379, 379, 572, 572, 630, 699], "ζ = 3/8*": [24, 24, 35, 111, 111, 130, 130, 159, 197, 197, 205, 285, 292, 303, 303, 327, 355, 355, 383, 383, 571, 571, 629, 701], "ζ = 3/4*": [45, 45, 64, 102, 102, 137, 137, 145, 196, 196, 214, 281, 295, 304, 304, 326, 348, 348, 391, 391, 567, 567, 627, 703], "ζ = 9/8*": [57, 57, 79, 96, 96, 138, 144, 144, 193, 193, 218, 278, 298, 306, 306, 325, 343, 343, 396, 396, 563, 563, 625, 706], "ζ = 3/2": [61, 61, 82, 94, 94, 138, 148, 148, 191, 191, 219, 277, 300, 308, 308, 324, 340, 340, 399, 399, 561, 561, 624, 707]}}, "density_of_states": {"bin_width_cm-1": 40, "percent_of_modes": [2, 10, 8, 13, 6, 7, 7, 11, 10, 5, 3, 2, 0, 0, 8, 6, 2, 1]}, "mean_frequency_cm-1": 286, "mean_frequency_by_element_cm-1": {"Cd": 123, "Cr": 381, "F": 297}, "debye_temperature_of_the_mean_frequency_K": 548, "widest_gap_cm-1": 46, "branch_groups": [{"branches": 3, "range_cm-1": [0, 82], "kinetic_energy_percent": {"Cd": 47, "F": 43}}, {"branches": 8, "range_cm-1": [88, 222], "kinetic_energy_percent": {"F": 74, "Cd": 17}}, {"branches": 5, "range_cm-1": [261, 327], "kinetic_energy_percent": {"F": 91}}, {"branches": 2, "range_cm-1": [340, 367], "kinetic_energy_percent": {"F": 79, "Cr": 17}}, {"branches": 2, "range_cm-1": [375, 512], "kinetic_energy_percent": {"F": 97}}, {"branches": 4, "range_cm-1": [558, 707], "kinetic_energy_percent": {"F": 68, "Cr": 32}}], "zero_point_energy_meV_per_atom": 53.1, "vibrational_free_energy_meV_per_atom": {"50 K": 53, "100 K": 50, "200 K": 36, "298 K": 13, "600 K": -94, "1000 K": -293}, "vibrational_entropy_J_per_K_mol_atoms": {"50 K": 3.1, "100 K": 8.3, "200 K": 18.0, "298 K": 25.7, "600 K": 41.4, "1000 K": 53.7}, "isochoric_heat_capacity_J_per_K_mol_atoms": {"50 K": 5.0, "100 K": 10.5, "200 K": 17.5, "298 K": 20.7, "600 K": 23.7, "1000 K": 24.5}, "isochoric_specific_heat_at_298_K_J_per_g_K": 0.594, "mean_on_site_force_constant_N_per_m": {"Cd": 150, "Cr": 589, "F": 131}, "rms_displacement_along_one_axis_at_298_K_Å": {"Cd": 0.144, "Cr": 0.126, "F": 0.162}, "rms_displacement_along_one_axis_at_0_K_Å": {"Cd": 0.045, "Cr": 0.043, "F": 0.07}, "rms_displacement_by_axis_at_298_K_Å": {"Cd": {"c": 0.125, "perpendicular to c": 0.153}, "Cr": {"c": 0.105, "perpendicular to c": 0.135}, "F": {"c": 0.153, "perpendicular to c": 0.166}}}, "ground_state": {"method": "r²SCAN+U", "program": "dft", "energy_above_hull_meV_per_atom": 0, "magnetic_order": "ferromagnetic", "kind_of_order_is_decided_in_this_method": false}, "notes_on_the_results": {"notes": ["The zone's boundary is listed only where a wave doubles the cell. The softest mode there has 49% of its kinetic energy on Cd, 33% on F and 18% on Cr, and moves the atoms mostly perpendicular to c. Cd moves furthest.", "The forces are those of its calculated ferromagnetic order at 0 K.", "The remaining notes are on the crystal's structure and ground state.", "The magnetic order is undecided, since the lowest states are too close to rank with confidence.", "The gap depends on the order: in r²SCAN+U and on the same k-points, another state, with opposed spins and no net moment, has a gap that is 0.11 eV wider."]}, "run_times": {"this_property": ["r²SCAN+U single point (8 atoms, 6×6×6 k-mesh, spin-polarised): 13 s on 4 vCPUs (AMD EPYC).", "r²SCAN+U single point, 27 runs (spin-polarised): from 17 s (8 atoms, 6×6×6 k-mesh) to 39 s (16 atoms, 108 k-points) on 16 vCPUs (AMD EPYC), summing to 13 min.", "r²SCAN+U single point, 15 runs (spin-polarised): from 12 s (8 atoms, 6×6×6 k-mesh) to 44 s (16 atoms, 108 k-points) on 16 vCPUs (AMD EPYC), summing to 7.1 min.", "PBEsol+U single point (8 atoms, 98 k-points, spin-polarised): 6 s on 4 vCPUs (AMD EPYC).", "PBEsol+U search for the lowest filling of the orbitals, 2 runs (8 atoms, 25 k-points, spin-polarised, light settings): 3 to 12 s each on 4 vCPUs (AMD EPYC).", "PBEsol+U single point, 5 runs (8 atoms, spin-polarised): from 5 s (4×4×4 k-mesh, light settings) to 17 s (8×8×8 k-mesh) on 4 vCPUs (AMD EPYC), summing to 47 s.", "PBEsol+U relaxation (8 atoms, 200 k-points, spin-polarised, 6 steps): 19 s on 4 vCPUs (AMD EPYC).", "PBEsol+U single point with band energies (8 atoms, 7×7×7 k-mesh, bands at 174 k-points, spin-polarised): 9 s on 16 vCPUs (AMD EPYC).", "PBEsol+U single point with band energies (8 atoms, 7×7×7 k-mesh, bands at 10 k-points, spin-polarised): 10 s on 4 vCPUs (AMD EPYC).", "PBEsol+U DFPT permittivity and Born charges with their ground state (8 atoms, 6×6×6 k-mesh, further k-points of its own for the field's response, spin-polarised): 23 s on 16 vCPUs (AMD EPYC).", "phonopy, phonon spectrum and thermal properties from given force constants (8 atoms): 4 s on 4 vCPUs (AMD EPYC).", "phonopy, phonon density of states from given force constants (8 atoms): 3 s on 4 vCPUs (AMD EPYC).", "phonopy, phonon dispersion from given force constants (8 atoms): 2 s on 4 vCPUs (AMD EPYC).", "Together these used 5.6 vCPU-hours."]}}